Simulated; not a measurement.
{"formula": "WSe2", "space_group": "P6_3/mmc", "property": "point defect", "of": {"defect": "Mo on W's site"}, "method": {"name": "r²SCAN+rVV10 supercell at one k-point, searched from several starting structures in PBEsol, corrected for its size, and set against HSE06's band edges, with the energies of the states that are stable or nearly so from a larger supercell of 114 atoms", "program": "VASP 6.6.1, with our DFT code for the band edges and the permittivity, and pydefect 0.10.1 for the correction", "known_error": "This sort of defect wasn't checked systematically, but donors' levels deeper than 0.1 eV were 0.4 eV from measured ones on average, and anion vacancies' 0.6 eV; formation energies were 0.5 eV off for Schottky and Frenkel pairs, nearly all in halides, and a like calculation of neutral oxygen vacancies was 0.8 eV off; those tests had no larger supercell."}, "notes": ["Charges from +2 to 0 were calculated, in a supercell of 54 atoms whose images lie 9.9 Å apart. There, at one mean-value k-point, away from Γ, VASP relaxed nine defect structures with PBEsol, and then, with r²SCAN+rVV10, the best at each charge that the defect held. A relaxation stops, often at its first step in the second functional, once it is predicted to gain under 4 meV more in the first or 8 meV in the second, and that gain is counted. One that runs out of steps may have up to 50 meV left. The size correction (after Kumagai and Oba) uses a static permittivity of 6.4 to 14.6 by axis.", "Only the nearest neighbours are listed, so longer bonds may be left out.", "The remaining notes are on the crystal's structure and ground state.", "The gap in r²SCAN+rVV10 is typically 20 to 30% too narrow, by our tests."], "caution": "Some of these results are doubtful; see the notes after them.", "values": {"host_band_gap_eV": 1.5, "stable_charges": [0], "further_charges_may_be_stable": true, "transition_levels": [], "formation_energy_with_fermi_level_at_valence_band_top_eV": {"0": -0.01}, "formation_energy_with_fermi_level_in_mid_gap_eV": -0.01, "growth_for_these_energies": {"favours_the_defect": "most", "chemical_potentials_from_elements_at_0_K_eV": {"Mo": -0.44, "W": 0.0}, "in_equilibrium_with": ["solid W₂MoSe₆ from our own calculations"]}}, "structure": {"cell": {"a": 3.3, "c": 13.149}, "sites": [["W", "2c", "1/3", "2/3", 0.25], ["Se", "4f", "1/3", "2/3", 0.6233]], "relaxed_in": "r²SCAN+rVV10", "starting_structure": "a measured one from the Crystallography Open Database"}, "ground_state": {"method": "r²SCAN+rVV10", "program": "our DFT code", "energy_above_hull_meV_per_atom": 0, "magnetic_order": "none"}, "notes_on_the_results": {"notes": ["Aligned by the mean electrostatic potential, HSE06's valence-band top lies 0.18 eV below r²SCAN+rVV10's, and its conduction-band bottom 0.20 eV above r²SCAN+rVV10's, whose gap is 1.12 eV with the supercell's settings. These values leave out spin–orbit coupling, which narrows the ground state's gap by 0.08 eV. Unless it is said below, a deep level stays put while those edges move, so its depth changes by that edge's shift.", "With r²SCAN+rVV10, VASP also relaxed the states that are stable or nearly so in a larger supercell, of 114 atoms whose images lie 14.4 Å apart, and corrected them likewise. That changed their energies by +0.01 eV at 0. The results include those changes, while the structures and any other state's energy are the first cell's. Counting from the valence-band top, the first cell alone gave no level in the gap.", "The defect is neutral at every Fermi level, with no level in the gap.", "At a charge of 0, it has 6 Se at 2.53 Å, where W had 6 Se at 2.53 Å.", "Where Mo has a partly filled d or f shell, its levels are less sure, since r²SCAN misplaces such a shell. No run was made at a negative charge, since the search stops where PBEsol shows no level of the defect's own for more electrons, so such a state isn't ruled out.", "When neutral it costs about nothing, so it mixes freely with the host."]}, "run_times": {"this_property": ["Our DFT code, r²SCAN single point, 2 runs (6 atoms): 4 s (363 k-points) and 6 s (98 k-points) on 4 vCPUs.", "Our DFT code, r²SCAN single point with band energies, 3 runs (6 atoms): from 4 s (98 k-points, bands at 27 k-points) to 15 s (243 k-points, bands at 4 k-points) on 4 vCPUs, summing to 28 s.", "Our DFT code, HSE06 single point with band energies (6 atoms, 128 k-points, bands at 3 k-points): 21 s on 16 vCPUs (AMD EPYC).", "Our DFT code, r²SCAN DFPT Γ-point phonons, permittivity and Born charges with their ground state (6 atoms, 128 k-points, 128-point k-mesh for the density and further k-points of its own for the field's response): 44 s on 4 vCPUs (AMD EPYC 9R45).", "pydefect, finite-size charge corrections, 3 runs: 2 s each on 4 vCPUs (Intel Xeon), summing to 6 s.", "Its runs, timed or not, include those on the perfect crystal, and any on an element, but not those behind its hull of competing phases."]}}